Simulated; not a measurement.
{"formula": "LaOsSi3", "space_group": "I4mm", "property": "orbital make-up of the electronic states", "method": {"name": "r²SCAN, with Löwdin's projections of the states", "program": "our DFT code", "known_error": "In our tests on 61 crystals, our DFT code and VASP agreed within 0.05 eV on a centre and 1 point on a share nine times in ten, but another choice of orbitals often changes a share by 10 to 60% of itself, and typically moves a centre by 0.1 eV, or by 0.3 for an early metal's d and 0.7 for a metal's p."}, "notes": ["Our DFT code projects the states on free atoms' orbitals, made orthogonal by Löwdin's method, and our own script averages over energy, so counts and shares are approximate.", "A shell's centre is the mean energy of the middle 80% of its filled states, over all its element's atoms, and its marks are the means around their 10% and 90% points. Its count includes its share of the bonds, so a formally empty shell has one too.", "Energies are from the Fermi level, and states are counted down to −12 eV, or −17 for La 5d and Si 3p. A shell may have gaps between its marks, so its centre is a mean and needn't be a level. Weight in a distant band can pull a mark far out, and the centre too.", "Densities of states are of both spins, and are converged to about 5%, except beside narrow peaks and in dips. Those at the Fermi level are averaged over about 0.1 eV, so beside a steep edge they take in its tail.", "The rest of the states lies in shells that aren't named, such as most elements' outer s, or in no orbital, as between the atoms. Most metals' empty p shells aren't projected on, so their neighbours' counts and shares take in part of that weight.", "The d shell of La is wide enough to take in part of the neighbours' states, so its weight in the filled states and at the Fermi level can be too high.", "The f shell of La is empty in the free atom, so its count is mixed in from other states, and its weight in the filled states and at the Fermi level depends much on the projection.", "These states are calculated without spin–orbit coupling, which would split Os 5d."], "values": {"filled_shells": {"La 5d": {"electrons_per_atom": 2.3, "centre_eV": -3.07, "lower_mark_eV": -8.4, "upper_mark_eV": -0.6}, "La 4f": {"electrons_per_atom": 0.2, "centre_eV": -1.88, "lower_mark_eV": -5.8, "upper_mark_eV": -0.2}, "Os 5d": {"electrons_per_atom": 7.3, "centre_eV": -2.83, "lower_mark_eV": -5.4, "upper_mark_eV": -1.0}, "Si 3p": {"electrons_per_atom": 2.7, "centre_eV": -3.7, "lower_mark_eV": -8.8, "upper_mark_eV": -1.0}}, "states_at_the_fermi_level_per_eV_per_atom": 0.37, "mean_states_per_eV_per_atom_in_ranges_from_the_fermi_level": {"−1.5 to 0 eV": 0.53, "−0.3 to 0 eV": 0.37, "0 to 0.3 eV": 0.32, "0 to 1.5 eV": 0.32}, "shares_at_the_fermi_level_percent": {"Si 3p": 34, "Os 5d": 29, "La 5d": 14, "La 4f": 6, "the rest": 18}, "states_at_the_fermi_level_per_eV_per_atom_of_its_element": {"La 5d": 0.26, "La 4f": 0.1, "Os 5d": 0.54, "Si 3p": 0.21}}, "structure": {"cell": {"a": 4.284, "c": 9.995}, "sites": [["La", "2a", 0, 0, 0], ["Os", "2a", 0, 0, 0.3427], ["Si", "2a", 0, 0, 0.5785], ["Si", "4b", 0, 0.5, 0.2379]], "relaxed_in": "r²SCAN", "starting_structure": "a calculated one from the Materials Project"}, "ground_state": {"method": "r²SCAN", "program": "our DFT code", "energy_above_hull_meV_per_atom": 3, "magnetic_order": "none"}, "notes_on_the_results": {"notes": ["Within 1.5 eV of the Fermi level the density of states, per eV and atom and averaged over about 0.1 eV, is highest (0.88) at −0.95 eV. It stays above half of that from −2.73 to −0.68 eV, which reaches beyond those 1.5 eV. Within 1.5 eV of the Fermi level it is lowest (0.26) at +0.60 eV."]}, "run_times": {"this_property": ["Our DFT code, r²SCAN single point with density of states (5 atoms, 9×9×9 k-mesh, 17×17×17 k-mesh for the density of states): 43 s on 4 vCPUs (AMD EPYC)."]}}